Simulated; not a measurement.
{"formula": "Nb2FeAl3", "space_group": "P6_3/mmc", "property": "magnetic moments under pressure", "method": {"name": "r²SCAN, from cells of slightly less and more volume with the shape and atoms relaxed, at 0 K", "program": "dft", "known_error": "In our tests of r²SCAN on three strongly magnetic metals, the net moment's fall with pressure was within 12% of the measured one in two of them, but three times too small in YFe₂, and in 29 crystals whose d ln m/d ln V was 1 or more, another meta-GGA found no magnetic order in half, and typically differed by a factor of two in the rest."}, "notes": ["The remaining notes are on the crystal's structure and ground state.", "r²SCAN can give a metal moments that are too large, or that the real one lacks, and can choose the wrong order."], "structure": {"cell": {"a": 5.098, "c": 8.051}, "sites": [["Nb", "4f", "1/3", "2/3", 0.0665], ["Fe", "2a", 0, 0, 0], ["Al", "6h", 0.8325, 0.665, 0.25]], "relaxed_in": "r²SCAN", "starting_structure": "a calculated one from the Alexandria database"}, "values": {"log_moment_slope_with_log_volume": 1.29, "hydrostatic_bulk_modulus_GPa": 158}, "ground_state": {"method": "r²SCAN", "program": "dft", "energy_above_hull_meV_per_atom": 0, "magnetic_order": "antiferromagnetic"}, "notes_on_the_results": {"notes": ["With 2% less and more volume (steps of 0.02 in ln V), and the shape and atoms relaxed, in the same magnetic order, the pressure changes by +3.28 and −3.03 GPa, which is a bulk modulus of 158 GPa. Each 1% of volume changes a by 0.33% and c by 0.34%.", "The integral of the spin density's size, which is 0.51 μB per atom, changes by −2.62% when squeezed and by +2.54% when stretched, so d ln m/d ln V is 1.29."]}, "run_times": {"this_property": ["r²SCAN relaxation in a fixed cell, 5 runs (12 atoms, 600 k-points, spin-polarised): from 14 s (1 step) to 28 s (4 steps) on 16 vCPUs (AMD EPYC), summing to 1.8 min."]}}